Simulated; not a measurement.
{"formula": "Cr3FeIr12", "space_group": "P4/mmm", "property": "relaxed structure and formation energy", "method": {"name": "r²SCAN", "program": "dft", "known_error": "On magnetic metals in our tests, it missed measured formation enthalpies by 0.08 eV per atom and volumes by 2% on average. Its competing phases and elements may have used any of our builds. Put on one zero, their energies agreed within 0.13 meV per atom in nine of ten, but about one magnetic run in fifty ended in another state."}, "notes": ["A learned potential took the relaxation's first steps, and DFT finished it. No distortion of lower symmetry was looked for, except any that an order of spins or orbitals brings, so the crystal may be unstable against one.", "The values with spin–orbit coupling rest on a further run, with no atom moved and the spins started along c. All the others leave it out.", "The hull is built from a list of measured and predicted phases of these elements, in the same method. Most of those were relaxed by a learned potential and then loosely by DFT, which in a few left the potential's cell as it was.", "In our tests the cohesive energies of 22 transition metals missed by 0.4 eV per atom on average, and a compound carries its elements' errors in proportion.", "The states at the Fermi level are averaged over about 0.1 eV.", "A label such as Cr1 counts that element's sites, in the structure's order.", "The formation energy is relative to antiferromagnetic bcc Cr, ferromagnetic bcc Fe and fcc Ir.", "Our list of phases has no other structure of this formula, so none was compared.", "r²SCAN puts the magnetic metals Cr, Fe and Co too low in energy beside many of their compounds, so one that has been made can seem unstable, most of all where that element is among its competing phases. In our tests, the formation energies of CoSb, Co₂P, Zr₂Co, HfCo₂, FeGe, FeSi and Cr₃Si lay about 0.1 to 0.2 eV per atom above measured ones, but those of Pt's alloys with Cr or Fe (CrPt₃, FePt, FePt₃ and Fe₃Pt) lay about as far below.", "r²SCAN can give a metal moments that are too large, or that the real one lacks, and can choose the wrong order."], "values": {"formation_energy_eV_per_atom": -0.203, "energy_above_hull_meV_per_atom": 13, "cohesive_energy_eV_per_atom": 6.49, "band_gap_eV": 0.0, "states_at_fermi_level_per_eV_per_atom": 0.81, "unenhanced_sommerfeld_coefficient_mJ_per_K2_per_mol_of_atoms": 1.9, "density_g_per_cm3": 18.95, "volume_Å3_per_atom": 13.79, "magnetic_order": "ferrimagnetic", "kind_of_order_is_decided_in_this_method": true, "net_moment_μB_per_formula_unit": 0.5, "formation_energy_with_spin_orbit_eV_per_atom": -0.206, "band_gap_with_spin_orbit_eV": 0.0, "states_at_fermi_level_with_spin_orbit_per_eV_per_atom": 0.81, "dimensions_of_bonding": 3, "is_polar": false, "nearest_neighbours_Å": {"Ir–Ir": 2.68, "Cr–Ir": 2.69, "Fe–Ir": 2.69}, "neighbours": {"Cr1 and Cr2": "12 Ir at 2.69 Å [cuboctahedron]", "Fe": "12 Ir (4 at 2.69 and 8 at 2.70 Å) [cuboctahedron]", "Ir1, Ir3 and Ir4": "4 Cr at 2.69 Å and 8 Ir at 2.68 to 2.69 Å [cuboctahedron]", "Ir2": "4 Fe at 2.69 Å and 8 Ir at 2.70 Å [cuboctahedron]", "Ir5": "8 Ir (2 at 2.68, 4 at 2.69 and 2 at 2.70 Å), 2 Cr at 2.69 Å and 2 Fe at 2.70 Å [cuboctahedron]"}, "shortest_distances_of_other_pairs_Å": {"Cr–Cr": 3.8, "Fe–Fe": 3.81, "Cr–Fe": 3.82}, "lowest_mixture_of_other_formulas": [{"formula": "CrIr3", "space_group": "Pm-3m", "share_of_atoms": 0.625, "formation_energy_eV_per_atom": -0.249, "structure_is_from": "the Materials Project"}, {"formula": "CrIr7", "space_group": "Fm-3m", "share_of_atoms": 0.25, "formation_energy_eV_per_atom": -0.14, "structure_is_from": "Alexandria"}, {"formula": "FeIr", "space_group": "Pm-3m", "share_of_atoms": 0.125, "formation_energy_eV_per_atom": -0.2, "structure_is_by_analogy": true}], "energy_above_that_mixture_meV_per_atom": 13}, "structure": {"cell": {"a": 3.807, "c": 15.231}, "sites": [["Cr", "1a", 0, 0, 0], ["Cr", "2g", 0, 0, 0.2495], ["Fe", "1b", 0, 0, 0.5], ["Ir", "1c", 0.5, 0.5, 0], ["Ir", "1d", 0.5, 0.5, 0.5], ["Ir", "2h", 0.5, 0.5, 0.2499], ["Ir", "4i", 0, 0.5, 0.1251], ["Ir", "4i", 0, 0.5, 0.374]], "relaxed_in": "r²SCAN", "before_relaxation": {"source": "a calculated one from the Alexandria database", "space_group": "P4/mmm", "cell": {"a": 3.82, "c": 15.317}, "sites": [["Cr", "1a", 0, 0, 0], ["Cr", "2g", 0, 0, 0.2518], ["Fe", "1b", 0, 0, 0.5], ["Ir", "1c", 0.5, 0.5, 0], ["Ir", "1d", 0.5, 0.5, 0.5], ["Ir", "2h", 0.5, 0.5, 0.2492], ["Ir", "4i", 0, 0.5, 0.1248], ["Ir", "4i", 0, 0.5, 0.3735]]}}, "run_times": {"relaxation_and_ground_state": ["The learned potential PET-OMat, first guess at the structure, which DFT may not use (16 atoms): 9 s on 4 vCPUs (Intel Xeon).", "r²SCAN single point, 2 runs (16 atoms, spin-polarised): 22 s (36 k-points) and 48 s (200 k-points, light settings) on 4 vCPUs (AMD EPYC).", "r²SCAN relaxation, 2 runs (16 atoms, 196 k-points, spin-polarised, 5 steps): 17 to 21 s each on 16 vCPUs (AMD EPYC).", "r²SCAN single point, 6 runs (16 atoms, 200 k-points, light settings): from 13 s to 28 s (spin-polarised) on 4 vCPUs (AMD EPYC), summing to 2.1 min.", "r²SCAN single point, 11 runs (spin-polarised): from 12 s (16 atoms, 256 k-points, light settings) to 36 s (32 atoms, 128 k-points, light settings) on 16 vCPUs, summing to 4.4 min.", "r²SCAN single point with band energies (16 atoms, 972 k-points, bands at 111 k-points, spin-polarised): 43 s on 16 vCPUs (AMD EPYC).", "r²SCAN single point with density of states (16 atoms, 98 k-points, 784-point k-mesh for the density of states, spin-polarised): 21 s on 16 vCPUs (AMD EPYC).", "r²SCAN+SOC single point with density of states (16 atoms, 98 k-points, 784-point k-mesh for the density of states): 57 s on 16 vCPUs (AMD EPYC).", "Together these used 2.1 vCPU-hours."]}}